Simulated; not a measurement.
{"formula": "NiTi(PO4)2", "space_group": "R3", "property": "altermagnetism and spin splitting", "method": {"name": "r²SCAN+U (U = 2.4 eV on Ni and 1.4 eV on Ti)", "program": "dft", "known_error": "Its classing of a given order agreed with a second analysis for all 137 antiferromagnets in our tests, so it is as sure as the calculated order and structure."}, "notes": ["The remaining notes are on the crystal's structure and ground state.", "In our tests on oxides of divalent Mn or Ni, the gap in r²SCAN with a U was mostly too narrow, by up to 1.8 eV.", "r²SCAN+U can choose the wrong magnetic order, or give one to a crystal that really has none."], "structure": {"cell": {"a": 8.543, "c": 20.365}, "sites": [["Ni", "3a", 0, 0, 0], ["Ni", "3a", 0, 0, 0.1381], ["Ni", "3a", 0, 0, 0.4992], ["Ti", "3a", 0, 0, 0.3527], ["Ti", "3a", 0, 0, 0.6427], ["Ti", "3a", 0, 0, 0.8556], ["P", "9b", 0.0379, 0.6681, 0.4149], ["P", "9b", 0.0387, 0.3714, 0.9121], ["O", "9b", 0.0062, 0.1923, 0.3073], ["O", "9b", 0.0044, 0.8109, 0.8096], ["O", "9b", 0.0196, 0.1822, 0.9234], ["O", "9b", 0.0177, 0.8373, 0.4236], ["O", "9b", 0.1303, 0.4626, 0.8504], ["O", "9b", 0.1592, 0.6924, 0.3556], ["O", "9b", 0.1659, 0.6895, 0.7357], ["O", "9b", 0.1641, 0.4907, 0.2425]], "relaxed_in": "r²SCAN+U (U = 2.4 eV on Ni and 1.4 eV on Ti)", "starting_structure": "a calculated one from the Materials Project"}, "values": {"is_altermagnet": false, "largest_spin_moment_within_a_sphere_μB": 1.76}, "ground_state": {"method": "r²SCAN+U", "program": "dft", "energy_above_hull_meV_per_atom": 23, "magnetic_order": "antiferromagnetic"}, "notes_on_the_results": {"notes": ["In the calculated order, spins are parallel out to 2.81 Å, and opposed in all of the Ni2–Ni3 pairs at 4.96 Å and in all of the Ni1–Ni3 pairs at 5.98 Å. An element's sites are numbered as they come in the structure. The real crystal's pattern can be another.", "It isn't an altermagnet, since a translation takes one spin's atoms to the other's, which makes the two spins' bands the same at every k-point. None of the orders that were searched is one."]}}